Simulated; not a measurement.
{"molecule": "RhCp(C2H4)(CO)", "what": "How carbonyl(cyclopentadienyl)(ethylene)rhodium ionises, takes up an electron and breaks into ions, in the gas", "formula": "C8H9ORh", "ligands": {"Cp": "cyclopentadienyl", "C2H4": "ethylene", "CO": "carbonyl"}, "about": "Each species is calculated as one molecule in vacuum, in its lowest form found. Molecules are chosen to fill series, and some have never been made.", "series": ["The ions of MCp(C2H4)(CO), in the gas", "The ions of RhCp(CO)L (L neutral), in the gas", "Ions by the loss of Cp from MCp(C2H4)(CO), in the gas", "Ions by the loss of Cp from RhCp(CO)L (L neutral), in the gas", "Ions by the loss of C2H4 from MCp(C2H4)(CO), in the gas", "Ions by the loss of L from RhCp(CO)L (L neutral), in the gas", "Ions by the loss of CO from MCp(C2H4)(CO), in the gas", "Ions by the loss of CO from RhCp(CO)L (L neutral), in the gas"], "method": {"program": "PySCF 2.15.1, with density fitting. Our own code converges most of its orbitals, by direct minimisation, moves the atoms, and does some of its sums in a faster order.", "structures": "Relaxed in ωB97X-D3(BJ) and def2-TZVP (def2-SVP on C and H past 12 atoms), with core potentials beyond Kr, and with diffuse s and p functions for an anion. Differences of its forces gave the harmonic vibrations. Hirshfeld's charges and spins rest on spherical, spin-restricted Hartree–Fock atoms in their ground configurations, with fractional fillings.", "search": "A neutral's shapes, conformers and spins were searched with the learned potential OrbMol-v2, and then with DFT. Each ion was relaxed in its likely spins, first in def2-SVP, from the neutral's structure, from forms that the potential proposed and, with up to 8 atoms, from stretched and bent ones. It's the lowest form that any start reached, even if its bonds changed. Other isomers weren't searched for, and may lie lower.", "energies": "Differences of single points on those structures, with all electrons and scalar relativity (X2C), in x2c-TZVPPall with diffuse s, p and d functions (on H, x2c-TZVPall with a diffuse s). Each electronic state is the lowest found in ωB97X-D3(BJ), and the other methods start from it. Open shells are unrestricted, and so is a singlet where that was found to lower it. The main method is ωB97M-V, whose VV10 term is added after convergence, and B2GP-PLYP is a double hybrid. Each species has the spin that is lowest in ωB97M-V, unless all three other functionals put another lower. PBE0, and r²SCAN more so, tend to spread a hole or an extra electron too widely, which makes such ions too stable. An anion counts only if it holds its electron, in ωB97M-V and at its own structure, since the energy of one that doesn't depends on the basis.", "shared_terms": "Every method's value includes the same spin–orbit shift, from two-component X2C with Boettger's screening, in a split-valence basis, with 30% exact and 70% non-collinear Slater exchange, whose spin part is scaled where a transition metal's spin would otherwise change. In tests that scaling itself lowered a state by up to 0.14 eV (2% of an ionisation energy), and which states had it isn't recorded. The shift can also miss much of a degenerate level's lowering, which matters most in small radicals of heavy metals. Adiabatic values and thresholds are for 0 K, with the same unscaled zero-point energies. Vertical ones have none. An affinity is positive where the anion lies below the neutral.", "neutrals_whose_search_was_refined_in_PBE0-D3(BJ)_in_dft": ["RhCp(C2H4)(CO)", "Cp", "RhCp(CO)", "C2H4", "RhCp(C2H4)", "CO"]}, "checks_against_measurements": ["On 24 measured vertical ionisation energies of transition metals' compounds (d⁰ and d¹⁰ halides and oxides, metallocenes and two carbonyls), ωB97M-V is off by a mean of 0.22 eV (2.3%), which passes the limit of 5% that was set beforehand, as do its trends. It had no case like this one, so this counts as unchecked.", "On 23 measured adiabatic ionisation energies of transition metals' compounds (small oxides, carbonyls, Cp compounds and three monofluorides), ωB97M-V is off by a mean of 0.22 eV (2.9%), which passes the limit of 5% that was set beforehand, as do its trends. It had no case like this one, so this counts as unchecked.", "On 36 measured adiabatic electron affinities of transition metals' compounds (mostly oxides and carbonyls, with only two halides), ωB97M-V is off by a mean of 0.20 eV (9.8%), which passes the limit of 12% that was set beforehand, as do its trends. It had no case like this one, so this counts as unchecked.", "On 14 measured vertical detachment energies (two thirds of them of metal halides' closed-shell anions), ωB97M-V is off by a mean of 0.13 eV (2.7%), but that is too few to judge. It gave no value for 1 more. Its mean signed error is -2.0%, and its largest is 0.22 eV. Its differences between related molecules are 17% off, and 5 of the 5 that are clearly not zero have the right sign. The other methods' mean errors are PBE0-D3(BJ) 11.1% on 14, r²SCAN-D4 15.0% on 14, B2GP-PLYP-D3(BJ) 5.4% on 14, CCSD(T) 1.2% on 14.", "On 16 measured thresholds of dissociative ionisation (of halomethanes, three hydrides and three carbonyls), ωB97M-V is off by a mean of 0.25 eV (2.1%), which passes the limit of 3% that was set beforehand, as do its trends. It had no case like this one, so this counts as unchecked.", "Vertical affinities and the other thresholds have no check of their own."], "check_of_the_search": "120 of these molecules, of up to 25 atoms, were drawn at random and calculated again from other starts, with twice the search. Of 63 main-group ones, 59 kept their ionisation energies and adiabatic affinity within 0.05 eV (about 0.5% of an ionisation energy), and in 1 a value changed by over 0.2 eV or only one search found the ion. Of 57 with a transition metal, 54 kept their ionisation energies and adiabatic affinity within 0.05 eV (about 0.5% of an ionisation energy), and in none a value changed by over 0.2 eV or only one search found the ion.", "check_in_a_second_code": "Psi4 1.11 repeated ωB97M-V's single points for 56 small molecules drawn at random, from its own first guess and with no search for the electronic state. Of 99 adiabatic ionisation energies and affinities, 88 agree within 0.02 eV (about 0.2% of an ionisation energy, or 1% of an affinity), and 9 differ by over 0.1 eV. In 8 of those Psi4's total energies are the higher, as they would be if it stopped in a higher state. The median difference is 0.3 meV. ", "doubts": ["Some of these results are doubtful; see the notes after them."], "ionisation": {"vertical_ionisation_energy": {"eV": {"ωB97M-V": 7.51, "PBE0-D3(BJ)": 7.46, "r²SCAN-D4": 7.45, "B2GP-PLYP-D3(BJ)": 7.54}, "agreement": "They agree on its sign, and span 0.09 eV (1% of ωB97M-V's).", "of_which_eV": {"spin–orbit": -0.01}}, "adiabatic_ionisation_energy": {"eV": {"ωB97M-V": 7.03, "PBE0-D3(BJ)": 7.09, "r²SCAN-D4": 7.15, "B2GP-PLYP-D3(BJ)": 7.28}, "agreement": "They agree on its sign, and span 0.25 eV (4% of ωB97M-V's).", "of_which_eV": {"zero-point": 0.0, "spin–orbit": -0.01}}, "the_ion's_relaxation_from_the_neutral's_structure_in_ωB97M-V_eV": -0.48, "the_orbital_that_is_emptied_in_ωB97M-V": {"percent_on": {"C 2p": 66, "Rh 4d": 26, "O 2p": 5}, "rms_radius_Å": 2.1, "without_that_electron_it_is_a": "doublet"}}, "attachment": {"adiabatic_electron_affinity": {"eV": {"ωB97M-V": 0.14, "PBE0-D3(BJ)": 0.18, "r²SCAN-D4": 0.32, "B2GP-PLYP-D3(BJ)": 0.13}, "agreement": "They agree on its sign, and span 0.19 eV (136% of ωB97M-V's).", "of_which_eV": {"zero-point": 0.15, "spin–orbit": 0.0}}, "anion's_vertical_detachment_energy": {"eV": {"ωB97M-V": 0.85, "PBE0-D3(BJ)": 0.89, "r²SCAN-D4": 0.9, "B2GP-PLYP-D3(BJ)": 0.86}, "agreement": "They agree on its sign, and span 0.05 eV (6% of ωB97M-V's).", "of_which_eV": {"spin–orbit": 0.0}}, "the_extra_electron's_orbital_in_the_relaxed_anion_in_ωB97M-V": {"percent_on": {"C 2p": 40, "Rh 4d": 38, "C 2s": 8, "O 2p": 8, "beyond the free atoms' filled and partly filled shells": 4}, "rms_radius_Å": 2.2, "without_that_electron_it_is_a": "singlet"}, "notes": ["At the neutral's structure, RhCp(C2H4)(CO)⁻ isn't bound in these calculations, so no vertical affinity is given."]}, "breaking": {"a_threshold_is": "The least energy that an electron has to bring, for two parts at rest in their lowest forms. An ion can appear later than that, since no barrier or rate of breaking is calculated, and attachment happens only at the molecule's resonances, which aren't calculated either. A negative threshold means that the step gives out energy. To break a bond into neutrals or an ion pair, an electron usually has to excite the molecule first, which can take several eV more than the energy given. Only the breaks that are listed were calculated, and another, such as one within a ligand or the loss of H2 or HX, may need less.", "breaks": [{"parts": [{"species": "Rh(C2H4)(CO)", "name": "carbonyl(ethylene)rhodium", "spins": {"Rh(C2H4)(CO)": "doublet", "Rh(C2H4)(CO)⁺": "singlet", "Rh(C2H4)(CO)⁻": "singlet"}, "in_ωB97M-V_eV": {"adiabatic ionisation energy": 7.25, "adiabatic electron affinity": 1.37}}, {"species": "Cp", "name": "cyclopentadienyl radical", "spins": {"Cp": "doublet", "Cp⁺": "triplet", "Cp⁻": "singlet"}, "in_ωB97M-V_eV": {"adiabatic ionisation energy": 8.32, "adiabatic electron affinity": 1.78}}], "thresholds": [{"bond dissociation energy at 0 K": "RhCp(C2H4)(CO) → Rh(C2H4)(CO) + Cp", "eV": {"ωB97M-V": 3.51, "PBE0-D3(BJ)": 3.51, "r²SCAN-D4": 3.59, "B2GP-PLYP-D3(BJ)": 3.97}, "agreement": "They agree on its sign, and span 0.46 eV (13% of ωB97M-V's).", "of_which_eV": {"zero-point": -0.24, "spin–orbit": -0.04}}, {"dissociative ionisation": "e⁻ + RhCp(C2H4)(CO) → Rh(C2H4)(CO)⁺ + Cp + 2 e⁻", "eV": {"ωB97M-V": 10.76, "PBE0-D3(BJ)": 10.81, "r²SCAN-D4": 10.89, "B2GP-PLYP-D3(BJ)": 11.29}, "agreement": "They agree on its sign, and span 0.53 eV (5% of ωB97M-V's).", "of_which_eV": {"zero-point": -0.18, "spin–orbit": 0.0}, "dissociation_energy_of_RhCp(C2H4)(CO)⁺_into_these_in_ωB97M-V_eV": 3.73}, {"dissociative ionisation": "e⁻ + RhCp(C2H4)(CO) → Rh(C2H4)(CO) + Cp⁺ + 2 e⁻", "eV": {"ωB97M-V": 11.83, "PBE0-D3(BJ)": 11.75, "r²SCAN-D4": 11.78, "B2GP-PLYP-D3(BJ)": 12.16}, "agreement": "They agree on its sign, and span 0.41 eV (3% of ωB97M-V's).", "of_which_eV": {"zero-point": -0.16, "spin–orbit": -0.04}, "dissociation_energy_of_RhCp(C2H4)(CO)⁺_into_these_in_ωB97M-V_eV": 4.8}, {"dissociative attachment": "e⁻ + RhCp(C2H4)(CO) → Rh(C2H4)(CO)⁻ + Cp", "eV": {"ωB97M-V": 2.13, "PBE0-D3(BJ)": 2.0, "r²SCAN-D4": 1.89, "B2GP-PLYP-D3(BJ)": 1.97}, "agreement": "They agree on its sign, and span 0.24 eV (11% of ωB97M-V's).", "of_which_eV": {"zero-point": -0.27, "spin–orbit": 0.0}, "dissociation_energy_of_RhCp(C2H4)(CO)⁻_into_these_in_ωB97M-V_eV": 2.27}, {"dissociative attachment": "e⁻ + RhCp(C2H4)(CO) → Rh(C2H4)(CO) + Cp⁻", "eV": {"ωB97M-V": 1.73, "PBE0-D3(BJ)": 1.77, "r²SCAN-D4": 1.9, "B2GP-PLYP-D3(BJ)": 2.13}, "agreement": "They agree on its sign, and span 0.40 eV (23% of ωB97M-V's).", "of_which_eV": {"zero-point": -0.24, "spin–orbit": -0.04}, "dissociation_energy_of_RhCp(C2H4)(CO)⁻_into_these_in_ωB97M-V_eV": 1.86}, {"ion pair": "e⁻ + RhCp(C2H4)(CO) → Rh(C2H4)(CO)⁺ + Cp⁻ + e⁻", "eV": {"ωB97M-V": 8.98, "PBE0-D3(BJ)": 9.07, "r²SCAN-D4": 9.2, "B2GP-PLYP-D3(BJ)": 9.45}, "agreement": "They agree on its sign, and span 0.47 eV (5% of ωB97M-V's).", "of_which_eV": {"zero-point": -0.18, "spin–orbit": 0.0}}]}, {"parts": [{"species": "RhCp(CO)", "name": "carbonyl(cyclopentadienyl)rhodium", "spins": {"RhCp(CO)": "singlet", "RhCp(CO)⁺": "doublet", "RhCp(CO)⁻": "doublet"}, "in_ωB97M-V_eV": {"adiabatic ionisation energy": 6.74, "adiabatic electron affinity": 1.44}}, {"species": "C2H4", "name": "ethylene", "spins": {"C2H4": "singlet", "C2H4⁺": "doublet"}, "in_ωB97M-V_eV": {"adiabatic ionisation energy": 10.23}, "notes": ["No form of C2H4⁻ was found that holds its electron and lies less than 1 eV above C2H4, in ωB97X-D3(BJ) and without zero-point energy."]}], "thresholds": [{"bond dissociation energy at 0 K": "RhCp(C2H4)(CO) → RhCp(CO) + C2H4", "eV": {"ωB97M-V": 1.89, "PBE0-D3(BJ)": 2.07, "r²SCAN-D4": 2.18, "B2GP-PLYP-D3(BJ)": 2.19}, "agreement": "They agree on its sign, and span 0.30 eV (16% of ωB97M-V's).", "of_which_eV": {"zero-point": -0.15, "spin–orbit": -0.01}}, {"dissociative ionisation": "e⁻ + RhCp(C2H4)(CO) → RhCp(CO)⁺ + C2H4 + 2 e⁻", "eV": {"ωB97M-V": 8.63, "PBE0-D3(BJ)": 8.83, "r²SCAN-D4": 8.98, "B2GP-PLYP-D3(BJ)": 9.08}, "agreement": "They agree on its sign, and span 0.45 eV (5% of ωB97M-V's).", "of_which_eV": {"zero-point": -0.11, "spin–orbit": -0.01}, "dissociation_energy_of_RhCp(C2H4)(CO)⁺_into_these_in_ωB97M-V_eV": 1.6}, {"dissociative ionisation": "e⁻ + RhCp(C2H4)(CO) → RhCp(CO) + C2H4⁺ + 2 e⁻", "eV": {"ωB97M-V": 12.12, "PBE0-D3(BJ)": 12.28, "r²SCAN-D4": 12.35, "B2GP-PLYP-D3(BJ)": 12.46}, "agreement": "They agree on its sign, and span 0.34 eV (3% of ωB97M-V's).", "of_which_eV": {"zero-point": -0.21, "spin–orbit": -0.01}, "dissociation_energy_of_RhCp(C2H4)(CO)⁺_into_these_in_ωB97M-V_eV": 5.09}, {"dissociative attachment": "e⁻ + RhCp(C2H4)(CO) → RhCp(CO)⁻ + C2H4", "eV": {"ωB97M-V": 0.44, "PBE0-D3(BJ)": 0.56, "r²SCAN-D4": 0.53, "B2GP-PLYP-D3(BJ)": 0.55}, "agreement": "They agree on its sign, and span 0.12 eV (27% of ωB97M-V's).", "of_which_eV": {"zero-point": -0.2, "spin–orbit": -0.01}, "dissociation_energy_of_RhCp(C2H4)(CO)⁻_into_these_in_ωB97M-V_eV": 0.58}, {"ion pair": "e⁻ + RhCp(C2H4)(CO) → RhCp(CO)⁻ + C2H4⁺ + e⁻", "eV": {"ωB97M-V": 10.68, "PBE0-D3(BJ)": 10.77, "r²SCAN-D4": 10.7, "B2GP-PLYP-D3(BJ)": 10.83}, "agreement": "They agree on its sign, and span 0.15 eV (1% of ωB97M-V's).", "of_which_eV": {"zero-point": -0.26, "spin–orbit": -0.01}}]}, {"parts": [{"species": "RhCp(C2H4)", "name": "(cyclopentadienyl)(ethylene)rhodium", "spins": {"RhCp(C2H4)": "singlet", "RhCp(C2H4)⁺": "doublet", "RhCp(C2H4)⁻": "doublet"}, "in_ωB97M-V_eV": {"adiabatic ionisation energy": 6.59, "adiabatic electron affinity": 1.05}}, {"species": "CO", "name": "carbon monoxide", "spins": {"CO": "singlet", "CO⁺": "doublet"}, "in_ωB97M-V_eV": {"adiabatic ionisation energy": 14.21}, "notes": ["No form of CO⁻ was found that holds its electron and lies less than 1 eV above CO, in ωB97X-D3(BJ) and without zero-point energy."]}], "thresholds": [{"bond dissociation energy at 0 K": "RhCp(C2H4)(CO) → RhCp(C2H4) + CO", "eV": {"ωB97M-V": 1.92, "PBE0-D3(BJ)": 2.24, "r²SCAN-D4": 2.44, "B2GP-PLYP-D3(BJ)": 2.34}, "agreement": "They agree on its sign, and span 0.52 eV (27% of ωB97M-V's).", "of_which_eV": {"zero-point": -0.13, "spin–orbit": -0.01}}, {"dissociative ionisation": "e⁻ + RhCp(C2H4)(CO) → RhCp(C2H4)⁺ + CO + 2 e⁻", "eV": {"ωB97M-V": 8.51, "PBE0-D3(BJ)": 8.81, "r²SCAN-D4": 9.01, "B2GP-PLYP-D3(BJ)": 9.04}, "agreement": "They agree on its sign, and span 0.53 eV (6% of ωB97M-V's).", "of_which_eV": {"zero-point": -0.12, "spin–orbit": -0.01}, "dissociation_energy_of_RhCp(C2H4)(CO)⁺_into_these_in_ωB97M-V_eV": 1.48}, {"dissociative ionisation": "e⁻ + RhCp(C2H4)(CO) → RhCp(C2H4) + CO⁺ + 2 e⁻", "eV": {"ωB97M-V": 16.14, "PBE0-D3(BJ)": 16.21, "r²SCAN-D4": 16.27, "B2GP-PLYP-D3(BJ)": 16.37}, "agreement": "They agree on its sign, and span 0.23 eV (1% of ωB97M-V's).", "of_which_eV": {"zero-point": -0.13, "spin–orbit": -0.01}, "dissociation_energy_of_RhCp(C2H4)(CO)⁺_into_these_in_ωB97M-V_eV": 9.11}, {"dissociative attachment": "e⁻ + RhCp(C2H4)(CO) → RhCp(C2H4)⁻ + CO", "eV": {"ωB97M-V": 0.88, "PBE0-D3(BJ)": 1.23, "r²SCAN-D4": 1.38, "B2GP-PLYP-D3(BJ)": 1.39}, "agreement": "They agree on its sign, and span 0.51 eV (58% of ωB97M-V's).", "of_which_eV": {"zero-point": -0.24, "spin–orbit": -0.01}, "dissociation_energy_of_RhCp(C2H4)(CO)⁻_into_these_in_ωB97M-V_eV": 1.01}, {"ion pair": "e⁻ + RhCp(C2H4)(CO) → RhCp(C2H4)⁻ + CO⁺ + e⁻", "eV": {"ωB97M-V": 15.09, "PBE0-D3(BJ)": 15.21, "r²SCAN-D4": 15.22, "B2GP-PLYP-D3(BJ)": 15.42}, "agreement": "They agree on its sign, and span 0.33 eV (2% of ωB97M-V's).", "of_which_eV": {"zero-point": -0.23, "spin–orbit": -0.01}}]}], "notes": ["In ωB97M-V the lowest dissociative ionisation here is e⁻ + RhCp(C2H4)(CO) → RhCp(C2H4)⁺ + CO + 2 e⁻, at 8.51 eV. Another is lower in r²SCAN-D4.", "In ωB97M-V the lowest dissociative attachment here is e⁻ + RhCp(C2H4)(CO) → RhCp(CO)⁻ + C2H4, at 0.44 eV. It's the lowest in the other methods too."]}, "structures": [{"species": "RhCp(C2H4)(CO)", "spin": "singlet", "in_ωB97X-D3(BJ)": {"parts": [{"part": "Rh", "count": 1, "Hirshfeld_charge_e": 0.29}, {"part": "Cp", "count": 1, "distances_Å": {"Rh–C": [2.215, 2.251, 2.263, 2.277, 2.283]}, "Hirshfeld_charge_e": -0.1}, {"part": "C2H4", "count": 1, "distances_Å": {"Rh–C": [2.11, 2.11]}, "Hirshfeld_charge_e": -0.12}, {"part": "CO", "count": 1, "distances_Å": {"Rh–C": 1.848}, "Hirshfeld_charge_e": -0.08}], "angles_degrees": {"C–Rh–C2H4": [91], "C–Rh–Cp": [135], "C2H4–Rh–Cp": [134]}, "zero_point_energy_eV": 4.044, "atoms_Å": "Rh 0.000 0.000 0.000; C 1.002 -1.971 -0.484; C 2.008 -1.016 -0.064; C 1.757 -0.670 1.283; C 0.550 -1.339 1.676; C 0.132 -2.198 0.603; H 0.950 -2.449 -1.462; H 2.838 -0.664 -0.675; H 2.342 0.015 1.895; H 0.083 -1.280 2.659; H -0.730 -2.864 0.613; C -1.928 0.604 0.610; C -0.966 1.536 1.077; H -2.598 0.869 -0.213; H -2.337 -0.144 1.297; H -0.638 1.503 2.121; H -0.888 2.525 0.615; C -0.154 0.956 -1.574; O -0.262 1.561 -2.541"}}, {"species": "RhCp(C2H4)(CO)⁺", "spin": "doublet", "⟨S²⟩_in_ωB97M-V": 0.76, "starts_relaxed": {"by the learned potential": 32, "by DFT": 3}, "in_ωB97X-D3(BJ)": {"parts": [{"part": "Rh", "count": 1, "Hirshfeld_charge_e": 0.41, "Hirshfeld_spin": 0.58}, {"part": "Cp", "count": 1, "distances_Å": {"Rh–C": [2.176, 2.199, 2.218, 2.236, 2.245]}, "Hirshfeld_charge_e": 0.31, "Hirshfeld_spin": 0.29}, {"part": "C2H4", "count": 1, "distances_Å": {"Rh–C": [2.229, 2.272]}, "Hirshfeld_charge_e": 0.17, "Hirshfeld_spin": 0.08}, {"part": "CO", "count": 1, "distances_Å": {"Rh–C": 1.94}, "Hirshfeld_charge_e": 0.11, "Hirshfeld_spin": 0.06}], "angles_degrees": {"C–Rh–C2H4": [96], "C–Rh–Cp": [129], "C2H4–Rh–Cp": [130]}, "zero_point_energy_eV": 4.04, "atoms_Å": "Rh 0.000 0.000 0.000; C 0.655 -2.051 -0.532; C 1.796 -1.198 -0.276; C 1.773 -0.827 1.101; C 0.562 -1.329 1.659; C -0.099 -2.133 0.661; H 0.417 -2.535 -1.479; H 2.584 -0.959 -0.991; H 2.504 -0.197 1.609; H 0.236 -1.205 2.692; H -1.030 -2.684 0.796; C -2.203 0.452 0.324; C -1.445 1.197 1.202; H -2.584 0.886 -0.604; H -2.672 -0.485 0.640; H -1.323 0.885 2.243; H -1.177 2.234 0.969; C -0.152 0.801 -1.760; O -0.235 1.211 -2.808"}}, {"species": "RhCp(C2H4)(CO)⁻", "spin": "doublet", "⟨S²⟩_in_ωB97M-V": 0.76, "starts_relaxed": {"by the learned potential": 28, "by DFT": 2}, "in_ωB97X-D3(BJ)": {"parts": [{"part": "Rh", "count": 1, "Hirshfeld_charge_e": 0.25, "Hirshfeld_spin": 0.51}, {"part": "Cp", "count": 1, "distances_Å": {"Rh–C": [2.419, 2.457, 2.458, 2.545, 2.545]}, "Hirshfeld_charge_e": -0.56, "Hirshfeld_spin": 0.17}, {"part": "C2H4", "count": 1, "distances_Å": {"Rh–C": [2.097, 2.097]}, "Hirshfeld_charge_e": -0.33, "Hirshfeld_spin": 0.03}, {"part": "CO", "count": 1, "distances_Å": {"Rh–C": 1.869}, "Hirshfeld_charge_e": -0.36, "Hirshfeld_spin": 0.29}], "angles_degrees": {"C–Rh–C2H4": [92], "C–Rh–Cp": [136], "C2H4–Rh–Cp": [132]}, "zero_point_energy_eV": 3.891, "atoms_Å": "Rh 0.000 0.000 0.000; C 1.227 -2.205 -0.332; C 2.202 -1.271 0.114; C 1.829 -0.832 1.417; C 0.629 -1.509 1.782; C 0.248 -2.345 0.692; H 1.210 -2.697 -1.306; H 3.063 -0.920 -0.457; H 2.374 -0.115 2.033; H 0.088 -1.396 2.724; H -0.629 -2.994 0.656; C -1.904 0.608 0.632; C -0.923 1.546 1.075; H -2.586 0.880 -0.183; H -2.330 -0.109 1.347; H -0.603 1.538 2.126; H -0.856 2.530 0.596; C -0.168 0.938 -1.607; O -0.666 1.774 -2.270"}}], "notes_on_the_results": {"doubts": ["ωB97M-V lies 0.36 eV outside the other functionals' range for e⁻ + RhCp(C2H4)(CO) → RhCp(C2H4)⁻ + CO (and over 0.3 eV for 1 more threshold), so the main value is unsure. In smaller compounds of transition metals where it did so, CCSD(T) usually lay towards the others.", "The triplet of Rh(C2H4)(CO)⁺ lies too close to its singlet to be sure of its spin.", "The methods disagree on the spin of RhCp(CO): the triplet is lower in r²SCAN-D4, by up to 0.03 eV. The relaxed RhCp(CO) is taken as the singlet in every method."]}, "run_times": ["ωB97X-D3(BJ) relaxations of a neutral species, with its vibrations, and its single points in four functionals and with spin–orbit coupling, and its ions at that structure, its Hartree–Fock orbitals and its dipole in small fields, in PySCF (19 atoms): 1,148 s on 16 vCPUs (AMD EPYC).", "search over the ions' shapes, conformers and spins, with the learned potential OrbMol-v2, 6 runs (6 to 19 atoms): 25 to 171 s each on 4 vCPUs (AMD EPYC).", "ωB97X-D3(BJ) relaxations of a cation, with its vibrations, and its single points in four functionals and with spin–orbit coupling, in PySCF (19 atoms): 1,591 s on 16 vCPUs (AMD EPYC).", "ωB97X-D3(BJ) relaxations of an anion, with its vibrations, and its single points in four functionals and with spin–orbit coupling, in PySCF (19 atoms): 1,323 s on 16 vCPUs (AMD EPYC).", "search over shapes, conformers and spins, with the learned potential OrbMol-v2 (9 atoms): 12 s on 4 vCPUs (Intel Xeon).", "ωB97X-D3(BJ) relaxations of a neutral species, with its vibrations, and its single points in four functionals and with spin–orbit coupling, and its ions at that structure, its Hartree–Fock orbitals and its dipole in small fields, in PySCF, 4 runs (2 to 10 atoms): 21 to 1,767 s each on 4 vCPUs (AMD EPYC).", "ωB97X-D3(BJ) relaxations of a cation, with its vibrations, and its single points in four functionals and with spin–orbit coupling, in PySCF, 4 runs (2 to 10 atoms): 26 to 1,064 s each on 4 vCPUs (AMD EPYC).", "ωB97X-D3(BJ) relaxations of an anion, with its vibrations, and its single points in four functionals and with spin–orbit coupling, in PySCF, 2 runs (9 to 10 atoms): 441 to 914 s each on 4 vCPUs (AMD EPYC).", "ωB97X-D3(BJ) relaxations of a neutral species, with its vibrations, and its single points in four functionals and with spin–orbit coupling, and its ions at that structure, its Hartree–Fock orbitals and its dipole in small fields, in PySCF, 2 runs (13 to 17 atoms): 1,160 to 1,166 s each on 8 vCPUs (AMD EPYC).", "ωB97X-D3(BJ) relaxations of a cation, with its vibrations, and its single points in four functionals and with spin–orbit coupling, in PySCF, 2 runs (13 to 17 atoms): 653 to 1,470 s each on 8 vCPUs (AMD EPYC, Intel Xeon).", "ωB97X-D3(BJ) relaxations of an anion, with its vibrations, and its single points in four functionals and with spin–orbit coupling, in PySCF, 2 runs (13 to 17 atoms): 1,712 to 1,843 s each on 8 vCPUs (Intel Xeon).", "ωB97X-D3(BJ) relaxations of an anion, in PySCF, 2 runs (2 to 6 atoms): 14 to 246 s each on 4 vCPUs (AMD EPYC, Intel Xeon)."]}